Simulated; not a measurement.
{"formula": "C4H10BrNO", "space_group": "P2_1/c", "property": "Bader charges", "method": {"name": "r²SCAN+rVV10, with Bader's analysis of the density", "program": "our DFT code", "known_error": "In our tests on over 100 crystals, our DFT code's and VASP's mean charges of an element differed by 0.01 e in the median, and by about 0.3 e at most, in perchlorates, where our DFT code's match a calculation with all the electrons."}, "notes": ["Sites are numbered by element in the order of the structure's list, and are given only where an element's atoms differ by 0.05 e or more.", "A Bader charge is not an oxidation state: in a salt it's usually smaller, and in an alloy it also counts how the atoms share the space.", "Our own script averages the atoms' charges, and gives any maximum of the density on a bond between two like atoms of a non-metal or metalloid to those atoms.", "The remaining notes are on the crystal's structure and ground state.", "In a crystal of molecules, the gap in r²SCAN+rVV10 was typically 35 to 45% narrower than by G₀W₀ in our tests."], "values": {"mean_charges_e": {"C": 0.39, "H": 0.14, "O": -1.12, "N": -1.12, "Br": -0.75}, "charges_of_unlike_sites_e": {"C1": 0.27, "C2": 0.28, "C3": 0.5, "C4": 0.5, "H1": 0.07, "H2": 0.07, "H3": 0.47, "H4": 0.09, "H5": 0.08, "H6": 0.06, "H7": 0.07, "H8": 0.47, "H9": 0.04, "H10": 0.03}, "mean_basin_volumes_Å3": {"C": 7.7, "H": 5.6, "O": 13.4, "N": 10.2, "Br": 41.8}}, "structure": {"cell": {"a": 6.037, "b": 10.209, "c": 10.052, "beta": 100.67}, "sites": [["C", "4e", 0.1763, 0.2132, 0.2322], ["C", "4e", 0.1781, 0.527, 0.7079], ["C", "4e", 0.3109, 0.22, 0.1197], ["C", "4e", 0.3121, 0.5073, 0.5966], ["H", "4e", -0.0037, 0.2193, 0.1909], ["H", "4e", -0.0018, 0.531, 0.6663], ["H", "4e", 0.1068, 0.0766, 0.3717], ["H", "4e", 0.2241, 0.2096, 0.8069], ["H", "4e", 0.2289, 0.616, 0.7651], ["H", "4e", 0.269, 0.1893, 0.5637], ["H", "4e", 0.2732, 0.5864, 0.5231], ["H", "4e", 0.3815, 0.083, 0.3579], ["H", "4e", 0.4925, 0.2188, 0.1609], ["H", "4e", 0.4937, 0.5098, 0.6384], ["O", "4e", 0.2553, 0.1136, 0.0281], ["N", "4e", 0.2163, 0.0852, 0.304], ["Br", "4e", 0.2474, 0.6243, 0.0693]], "relaxed_in": "r²SCAN+rVV10", "starting_structure": "a measured one from the Crystallography Open Database"}, "ground_state": {"method": "r²SCAN+rVV10", "program": "our DFT code", "energy_above_hull_meV_per_atom": 153, "magnetic_order": "none"}, "run_times": {"this_property": ["Our DFT code, r²SCAN+rVV10 single point with Bader charges (68 atoms, 60 k-points): 25 s on 16 vCPUs (AMD EPYC)."]}}